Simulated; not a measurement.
{"formula": "AgCl", "space_group": "Fm-3m", "property": "the elastic constants, and the bulk, shear and Young's moduli", "method": {"name": "small strains, starting from the crystal as relaxed in BLYP", "program": "our DFT code", "run_in": "BLYP", "as_run": ["Our DFT code strained the relaxed crystal, in BLYP."], "in_general": "The cell is strained slightly along each independent direction, its atoms are relaxed, and the elastic constants are read from the stresses, in the ground state's own method and magnetic order. The moduli are Hill's means for a dense polycrystal at 0 K. They say how a perfect crystal gives at first, and nothing of when it yields or breaks. Our DFT code, VASP or ABINIT gives the forces and stresses, and our own scripts fit the constants to them. Outside our DFT code they also relax the atoms, and they correct VASP's stress for its cutoff."}, "notes": ["Our DFT code strained the relaxed crystal, in BLYP."], "structure": {"cell": {"a": 5.759}, "sites": [["Ag", "4a", 0, 0, 0], ["Cl", "4b", 0.5, 0.5, 0.5]], "relaxed_in": "BLYP", "starting_structure": "a measured one from the Crystallography Open Database"}, "values": {"bulk_modulus_in_GPa": 35, "shear_modulus_in_GPa": 6, "Young's_modulus_in_GPa": 17}, "notes_on_the_results": {"notes": ["Elastic constants in GPa (atoms relaxed under strains of about 1%): C₁₁ = 39.8, C₁₂ = 32.5, C₄₄ = 8.4.", "A polycrystal, by Hill's mean: bulk modulus 34.9 GPa, shear modulus 6.0 GPa, Young's modulus 17.1 GPa, Poisson's ratio 0.42."]}, "run_times": {"this_calculation": ["Our DFT code, BLYP relaxation in a fixed cell for the elastic constants, 2 runs (2 atoms, 7×7×7 k-mesh, 1 step): 2 to 3 s each on 4 vCPUs (Intel Xeon)."]}}